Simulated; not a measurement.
{"title": "Selective deposition: binding and first reactions of MoOF₄ [tetrafluorooxomolybdenum] on amorphous Si₃N₄ with 4.3 NH₂ and 4.3 NH per nm²", "notation": "A star marks what is bound to the surface.", "series": [{"series": "Selective deposition: MoOF₄ [tetrafluorooxomolybdenum] on each surface", "what_changes": "the surface"}, {"series": "Selective deposition: each precursor on amorphous Si₃N₄ with 4.3 NH₂ and 4.3 NH per nm²", "what_changes": "the precursor"}], "method": {"slab": "The slab was cut from a glass that learned NEP potentials quenched from the melt, and that r²SCAN+rVV10 relaxed to zero stress. Its lower part is held, and the cut bonds there are capped with H. The learned PET-MAD-S 1.6 annealed both the glass and the slab's top, and r²SCAN+rVV10 then chose among several forms. For this record DFT relaxed all but the 39 held atoms of the slab's 105 (Si₃₁N₄₆H₂₈), in a periodic cell of 10.73 by 10.87 Å at 87° (1.16 nm²) that is 27.5 Å high.", "dft": "Plane-wave PAW DFT, with a cutoff of 570 eV (around which the plane waves fade out), the Γ point alone, Gaussian smearing of 0.01 eV and a dipole correction. Each gas is one molecule in a box, at the same cutoff. Structures were converged on r²SCAN+rVV10's own forces, to 0.03 eV/Å unless a doubt says otherwise, by our optimiser, in which a learned potential only chooses the next point. Each energy is then a single point with a search for lower electronic states, magnetic ones included. The values in HSE06-D3(BJ), optB88-vdW and rev-vdW-DF2 are such single points on r²SCAN+rVV10's structures, and not those methods' own minima or saddles. ωB97M-V was run only where r²SCAN+rVV10 gives the slab a gap of over 1.2 eV in all the states concerned.", "search_for_poses": "Poses of the whole molecule were proposed by the learned potential PET-MAD-S 1.6.0 and another learned potential, from 208 starts and by brief heating. DFT relaxed 6 of the lowest. The bound state is the lowest that stayed whole, of those and of the reactions' own starts, and a lower one may exist.", "search_for_reactions": "The sorts of reaction were chosen by rule, from the molecule's groups and the face's sites. Each was searched with the potential PET-MAD (PET-MAD-S 1.6, learned from r²SCAN without spin), with D3(BJ) added, from many docked starts at a few sites of each kind and from the lowest poses, by climbing from half-made bonds and by driving them. A second search with a learned potential proposed further paths. DFT followed the likeliest paths of the likeliest sorts, going by their tops and by how firmly their products are held. A product is its own path's, and a lower one may lie at another site. A saddle has a negative curvature in DFT, and was followed down on both sides. No barrier was searched for between the gas, the bound state and a path's own start. A lower path, or another reaction altogether, may exist.", "warnings": "The optimiser's points go through the program's interface for dynamics, which can warn of a trajectory's energy whenever the search jumps to an unrelated structure. A real change of electronic state at a given structure shows against its single point, and is then listed as a doubt.", "states": "All of these are r²SCAN+rVV10's, unless a key names another method. An atom's number is its place in the cell, and a bonded neighbour is any atom within about 1.3 times the sum of the covalent radii, which at a saddle can be a mere contact. Energies count from the surface before the step, with any arriving gas far away. An imaginary wavenumber is from DFT's curvature along a direction that the optimiser's model gave, so its size is a lower limit. A slab's gap and edges are those of the whole thin slab at its k-points, surface states and underside included, so they aren't the material's own. Where a molecule has no bound empty level, its LUMO is a state of its box. The dipole is the whole cell's, and is positive where its positive end is on top. Lists of vibrations hold the other atoms still, and so can give a smaller imaginary one. Positions are those of the molecule and the atoms that hold it, with the vacuum along +z."}, "known_errors": ["This method's transition states missed our check against measurements: r²SCAN+rVV10 put 18 of 19, mostly of small molecules on silicon and metals, lower against the gas than experiments do, and was off by 0.38 eV on average (76% of their mean size, or 3.7 decades in a rate at 250 °C), and rev-vdW-DF2 by 0.30 eV (59%). A second check judged r²SCAN+rVV10's mean errors by pass marks that we fixed beforehand. Its measurements are mostly of small molecules, and its desorptions mostly of weakly bound ones, near 200 K. The 55 free-energy barriers to desorption from metals were 22% off, mostly too high, which passes, but is no better than guessing one value for all (rev-vdW-DF2 was 30% off, mostly too low, and misses). Without Au and Ag r²SCAN+rVV10's error is 32%, which would miss. The 31 on bare oxides and graphite were 18% off, which passes (rev-vdW-DF2 was 29% off, and misses). The 20 prefactors of desorption were 1.5 decades off, mostly too high, which only just passes, but is no better than guessing one value for all. The 16 free-energy barriers to a first reaction on metals were 26% off, mostly too low, which misses (rev-vdW-DF2 was 26% off, mostly too low, and misses). The 14 free-energy barriers to a layer's decomposition on metals were 51% off, mostly too high, which misses, and is no better than guessing one value for all (rev-vdW-DF2 was 50% off, and misses). The worst was four times too high, in a perfect layer that left its fragments no free site, and 3 more layers gave no value. The 10 chances that a precursor reacts at a collision were 4.2 decades off, too high in 8, which misses, and is no better than guessing one value for all (rev-vdW-DF2 was 4.0 decades off, too high in 8, and misses). About half of those references are our estimates from the dose that saturates a face, whereas the calculation is for its best site. The 12 chances that H₂ or CH₄ reacts at a collision with a metal were 1.6 decades off, too high in 12, which passes (rev-vdW-DF2 was 1.0 decades off, too high in 10, and passes). The 43 full layers' densities were 27% off, which misses. On metals the outcome was right for 42 of 43 molecules that react on heating, and 18 of 27 that leave whole, which misses. Another 5 of its slowest cases hadn't ended. No rate was checked for a precursor of Mo, Ru or Hf, on a native oxide, or for any precursor on a layer.", "In r²SCAN+rVV10, 39 bound states moved by 0.02 eV on average (1% of the binding), and by 0.2 eV at most. The tops of 34 fastest reactions moved by 0.11 eV (11% of the barrier): four were lower by 0.1 to 0.5 eV, and three were higher, the worst by 0.8 and 1.2 eV. Once a slower reaction's top fell by 0.5 eV, which made it the fastest. Both searches share their potentials and their rules for sites, so they can miss the same path.", "Outside the rates, energies are electronic ones, extrapolated to no smearing, with no zero-point, thermal or entropy terms and no spin–orbit coupling. They hold for this slab and coverage, and the slab's size wasn't varied for this case.", "The face is one ideal slab, without steps, defects or impurities other than any that its description names, and it carries one such molecule in each cell.", "These are calculated steps on ideal slabs, and no forecast of whether or where a film grows, even where the methods agree. A rule that we built on such steps called 22 of 50 published cases of selective deposition rightly (44%), where always saying “no selectivity” gets 25.", "The Si₃N₄ slab isn't in its lowest form. The values here count from the slab as it was prepared, unless they say otherwise."], "doubts": ["This is one patch of 1.2 nm² of one glass, whose sites differ from each other and from other patches'. Its top has tetrahedra that share an edge, which may be unusually reactive.", "Some of these results are doubtful; see the notes after them."], "binding": {"value": {"quantity": "adsorption energy, which is negative where it binds. With its sign turned it's the barrier to desorption, if none lies in the way of adsorption", "eV": {"r²SCAN+rVV10": -1.54, "HSE06-D3(BJ)": -1.61, "optB88-vdW": -1.53, "rev-vdW-DF2": -1.34}, "agreement": "The slab's 4 methods with dispersion agree on the sign, and span 0.27 eV, or 18% of r²SCAN+rVV10's value."}, "relaxed_poses_above_the_lowest_in_r²SCAN+rVV10_eV": "0.00 (it reacted), 0.00 (it reacted), 0.30, 0.30, 0.44, 0.74. These are the relaxations' own energies, before any search for a lower magnetic state.", "held_by": "1 bond between its Mo and the face's N and 1 hydrogen bond between its F and the face's H", "shortest_distances_Å": {"its Mo to the face's N": 2.41, "its F to the face's H": 2.14}, "states": {"the surface alone": {"bonded_neighbours_Å": {"N97": "H98 1.01, H99 1.01, Si63 1.72", "H99": "N97 1.01"}, "bader_charges_e": {"N97": -1.57, "H99": 0.38}, "gap_eV": {"r²SCAN+rVV10": 3.77, "HSE06-D3(BJ)": 4.4}, "band_edges_from_the_vacuum_eV": {"r²SCAN+rVV10": {"highest_filled": -4.53, "lowest_empty": -0.76}, "HSE06-D3(BJ)": {"highest_filled": -5.15, "lowest_empty": -0.75}}, "dipole_e_Å": 0.48}, "the free molecule": {"bonded_neighbours_Å": {"Mo106": "O107 1.65, F110 1.84, F108 1.84, F109 1.84, F111 1.84"}, "bader_charges_e": {"Mo106": 3.0}, "homo_lumo_gap_eV": {"r²SCAN+rVV10": 4.72, "HSE06-D3(BJ)": 6.05}}, "the bound molecule": {"bonded_neighbours_Å": {"N97": "H99 1.02, H98 1.02, Si63 1.80, Mo106 2.41", "H99": "N97 1.02", "Mo106": "O107 1.67, F111 1.86, F108 1.86, F109 1.86, F110 1.87, N97 2.41"}, "bader_charges_e": {"N97": -1.52, "H99": 0.39, "Mo106": 3.01, "sum over the atoms from the gas": -0.18}, "gap_eV": {"r²SCAN+rVV10": 0.06, "HSE06-D3(BJ)": 0.94}, "dipole_e_Å": 0.0}}, "vibrations": {"method": "r²SCAN+rVV10, harmonic, with imaginary wavenumbers written as negative", "moving_atoms": "H3F4MoNO", "zero_point_energy_less_the_reactants_eV": 0.06, "wavenumbers_per_cm": [3491, 3479, 3401, 1543, 1189, 1031, 1026, 981, 677, 667, 643, 600, 590, 551, 477, 372, 294, 292, 287, 272, 213, 203, 184, 152, 100, 88, 73, 51, 45, 31]}, "positions_Å": "Si63 1.47 4.25 12.35; N97 1.50 5.00 13.99; H98 1.11 5.94 13.90; H99 0.86 4.47 14.58; Mo106 3.29 5.28 15.58; O107 4.50 5.49 16.71; F108 2.68 7.03 15.48; F109 4.31 5.58 14.05; F110 3.48 3.44 15.28; F111 1.86 4.88 16.69"}, "reactions": [{"sort": "exchange of its F with the face's N–H", "equation": "N–H* + MoOF₄ → N–MoOF₃* + HF", "reacting_bonds": {"where_the_path's_search_began": "at an NH₂ bonded to one Si, with the proton brought to an NH₂ bonded to one Si", "bonds_to_form": ["Mo106–N97"], "bonds_to_break": ["N97–H99", "Mo106–F109"], "pairs_that_the_search_drew_together": ["H99–F109", "H99–N103"]}, "outcome": "Two saddles were found on the path. The product has a lower form, which a learned potential found and DFT relaxed, and the way to it wasn't calculated.", "values": [{"quantity": "barrier, from the bound molecule to the highest saddle", "eV": {"r²SCAN+rVV10": 0.87, "HSE06-D3(BJ)": 0.76, "optB88-vdW": 0.79, "rev-vdW-DF2": 0.75}, "agreement": "The slab's 4 methods with dispersion span 0.12 eV, or 14% of r²SCAN+rVV10's value."}, {"quantity": "energy of the highest saddle, from the reactants apart", "eV": {"r²SCAN+rVV10": -0.67, "HSE06-D3(BJ)": -0.85, "optB88-vdW": -0.74, "rev-vdW-DF2": -0.59}, "agreement": "The slab's 4 methods with dispersion agree on the sign, and span 0.26 eV, or 39% of r²SCAN+rVV10's value."}, {"quantity": "reaction energy with all the products on the surface, from the reactants apart", "eV": {"r²SCAN+rVV10": -0.92, "HSE06-D3(BJ)": -1.19, "optB88-vdW": -1.0, "rev-vdW-DF2": -0.85}, "agreement": "The slab's 4 methods with dispersion agree on the sign, and span 0.34 eV, or 37% of r²SCAN+rVV10's value."}, {"quantity": "reaction energy with the by-product in the gas, from the reactants apart", "eV": {"r²SCAN+rVV10": -0.35, "HSE06-D3(BJ)": -0.65, "optB88-vdW": -0.43, "rev-vdW-DF2": -0.32}, "agreement": "The slab's 4 methods with dispersion agree on the sign, and span 0.33 eV, or 94% of r²SCAN+rVV10's value."}, {"quantity": "the same, with the product in its settled form", "eV": {"r²SCAN+rVV10": -0.56, "HSE06-D3(BJ)": -0.81, "optB88-vdW": -0.59, "rev-vdW-DF2": -0.5}, "agreement": "The slab's 4 methods with dispersion agree on the sign, and span 0.31 eV, or 55% of r²SCAN+rVV10's value."}, {"quantity": "desorption energy of the by-product, which includes the surface's relaxation afterwards, with no barrier searched for", "eV": {"r²SCAN+rVV10": 0.57, "HSE06-D3(BJ)": 0.54, "optB88-vdW": 0.57, "rev-vdW-DF2": 0.54}, "agreement": "The slab's 4 methods with dispersion agree on the sign, and span 0.03 eV, or 5% of r²SCAN+rVV10's value."}], "notes": ["Where two minima follow each other on the path, the saddle between them wasn't located. They can differ in conformation or in bonding."], "states": [{"state": "the path's start", "is": "a minimum", "energy_eV": -1.54, "lengths_Å": {"Mo106–N97": 2.41, "N97–H99": 1.02, "Mo106–F109": 1.87, "H99–F109": 2.91, "H99–N103": 2.56}, "bonded_neighbours_Å": {"N97": "H99 1.02, H98 1.02, Si63 1.80, Mo106 2.41", "H99": "N97 1.02", "N103": "H105 1.01, H104 1.01, Si71 1.73", "Mo106": "O107 1.67, F110 1.86, F111 1.86, F108 1.86, F109 1.87, N97 2.41", "F109": "Mo106 1.87"}, "bader_charges_e": {"N97": -1.52, "H99": 0.39, "N103": -1.55, "Mo106": 3.01, "F109": -0.63, "sum over the atoms from the gas": -0.18}, "gap_eV": {"r²SCAN+rVV10": 0.06, "HSE06-D3(BJ)": 0.93}, "dipole_e_Å": 0.0}, {"state": "saddle 1", "is": "a saddle", "energy_eV": -0.81, "lengths_Å": {"Mo106–N97": 2.25, "N97–H99": 1.47, "Mo106–F109": 1.89, "H99–F109": 2.56, "H99–N103": 1.22}, "angles_deg": {"H99–N97–Mo106": 97, "F109–Mo106–N97": 84}, "imaginary_wavenumber_per_cm": 776, "bonded_neighbours_Å": {"N97": "H98 1.02, Si63 1.74, Mo106 2.25", "H99": "N103 1.22", "N103": "H105 1.01, H104 1.02, H99 1.22, Si71 1.81", "Mo106": "O107 1.68, F110 1.87, F111 1.87, F108 1.88, F109 1.89, N97 2.25", "F109": "Mo106 1.89"}, "bader_charges_e": {"N97": -1.69, "H99": 0.5, "N103": -1.44, "Mo106": 3.02, "F109": -0.65}, "gap_eV": {"r²SCAN+rVV10": 0.5, "HSE06-D3(BJ)": 1.48}, "dipole_e_Å": -0.08}, {"state": "intermediate 1", "is": "a minimum", "energy_eV": -0.91, "lengths_Å": {"Mo106–N97": 2.13, "N97–H99": 2.1, "Mo106–F109": 1.91, "H99–F109": 2.63, "H99–N103": 1.04}}, {"state": "intermediate 2", "is": "a minimum", "energy_eV": -1.52, "lengths_Å": {"Mo106–N97": 1.99, "N97–H99": 2.9, "Mo106–F109": 2.04, "H99–F109": 1.72, "H99–N103": 1.05}}, {"state": "saddle 2", "is": "a saddle", "energy_eV": -0.67, "lengths_Å": {"Mo106–N97": 1.88, "N97–H99": 4.7, "Mo106–F109": 4.32, "H99–F109": 0.94, "H99–N103": 2.25}, "angles_deg": {"H99–N97–Mo106": 66, "F109–Mo106–N97": 101}, "imaginary_wavenumber_per_cm": 300, "bonded_neighbours_Å": {"N97": "H98 1.03, Si63 1.79, Mo106 1.88", "H99": "F109 0.94", "N103": "H104 1.01, H105 1.01, Si71 1.70", "Mo106": "O107 1.66, F110 1.87, F111 1.90, F108 1.90, N97 1.88", "F109": "H99 0.94"}, "bader_charges_e": {"N97": -1.5, "H99": 0.73, "N103": -1.62, "Mo106": 2.82, "F109": -0.77}, "gap_eV": {"r²SCAN+rVV10": 1.17, "HSE06-D3(BJ)": 2.07}, "dipole_e_Å": -0.3}, {"state": "the path's end", "is": "a minimum", "energy_eV": -0.92, "lengths_Å": {"Mo106–N97": 1.88, "N97–H99": 5.3, "Mo106–F109": 4.77, "H99–F109": 0.97, "H99–N103": 2.9}, "bonded_neighbours_Å": {"N97": "H98 1.03, Si63 1.79, Mo106 1.88", "H99": "F109 0.97", "N103": "H104 1.01, H105 1.01, Si71 1.70", "Mo106": "O107 1.66, F111 1.87, F110 1.88, F108 1.91, N97 1.88", "F109": "H99 0.97"}, "bader_charges_e": {"N97": -1.5, "H99": 0.7, "N103": -1.58, "Mo106": 2.82, "F109": -0.78}, "gap_eV": {"r²SCAN+rVV10": 1.44, "HSE06-D3(BJ)": 2.36}, "dipole_e_Å": -0.45}, {"state": "the surface after the step", "is": "a minimum", "lengths_Å": {"Mo106–N97": 1.87}, "bonded_neighbours_Å": {"N97": "H98 1.03, Si63 1.79, Mo106 1.87", "N103": "H104 1.01, H105 1.01, Si71 1.71", "Mo106": "O107 1.67, N97 1.87, F111 1.88, F110 1.89, F108 1.91"}, "bader_charges_e": {"N97": -1.49, "N103": -1.56, "Mo106": 2.81}, "gap_eV": {"r²SCAN+rVV10": 1.32, "HSE06-D3(BJ)": 2.23}, "band_edges_from_the_vacuum_eV": {"r²SCAN+rVV10": {"highest_filled": -5.54, "lowest_empty": -4.22}, "HSE06-D3(BJ)": {"highest_filled": -6.17, "lowest_empty": -3.95}}, "dipole_e_Å": -0.2}, {"state": "the leaving gas", "is": "a molecule of HF", "lengths_Å": {"H99–F109": 0.92}, "bonded_neighbours_Å": {"H99": "F109 0.92", "F109": "H99 0.92"}, "bader_charges_e": {"H99": 0.72, "F109": -0.72}, "homo_lumo_gap_eV": {"r²SCAN+rVV10": 9.74, "HSE06-D3(BJ)": 10.74}}, {"state": "the settled product", "bonded_neighbours_Å": {"N97": "H98 1.02, Si63 1.76, Mo106 1.93", "N103": "H104 1.01, H105 1.02, Si71 1.75, Mo106 2.56", "Mo106": "O107 1.67, F110 1.89, F108 1.90, F111 1.90, N97 1.93, N103 2.56"}, "bader_charges_e": {"N97": -1.54, "N103": -1.55, "Mo106": 2.86}, "gap_eV": {"r²SCAN+rVV10": 1.47, "HSE06-D3(BJ)": 2.38}, "dipole_e_Å": -0.4}], "vibrations_at_its_top": {"method": "r²SCAN+rVV10, harmonic, with imaginary wavenumbers written as negative", "moving_atoms": "H4F4MoN2O", "zero_point_energy_less_the_reactants_eV": -0.06, "wavenumbers_per_cm": [3726, 3629, 3530, 3344, 1582, 1074, 1040, 820, 785, 718, 680, 677, 636, 603, 559, 506, 475, 371, 355, 324, 302, 297, 268, 243, 229, 194, 138, 127, 95, 90, 74, 68, 62, 43, 30, -274]}, "positions_Å": {"saddle 2": "Si63 1.45 4.25 12.30; Si71 1.28 1.41 13.26; N97 1.53 5.15 13.84; H98 1.05 6.06 13.73; H99 3.07 0.93 15.19; N103 0.98 1.71 14.91; H104 0.40 1.07 15.43; H105 1.11 2.59 15.40; Mo106 2.76 5.20 15.26; O107 2.57 6.68 16.00; F108 4.20 5.65 14.11; F109 3.96 1.05 15.47; F110 4.05 4.03 15.93; F111 1.63 4.17 16.39", "the surface after the step": "Si63 1.45 4.24 12.31; Si71 1.27 1.41 13.25; N97 1.52 5.14 13.86; H98 1.13 6.08 13.75; N103 0.75 1.85 14.82; H104 -0.02 1.32 15.19; H105 1.47 1.94 15.53; Mo106 2.73 4.95 15.27; O107 2.80 6.42 16.06; F108 4.26 5.29 14.17; F110 3.78 3.44 15.70; F111 1.56 4.13 16.49"}}, {"sort": "scission of its Mo–F bond", "equation": "MoOF₄ → MoOF₃* + F*, opening one of the face's Si–N bonds", "reacting_bonds": {"where_the_path's_search_began": "with the molecule's Mo brought to an NH bonded to two Si, and its F to a Si atom bonded to four N and one Si, across the bond between those", "bonds_to_form": ["Mo106–N72", "F108–Si69"], "bonds_to_break": ["Mo106–F108", "N72–Si69"]}, "outcome": "One saddle was found on the path.", "values": [{"quantity": "barrier, from the bound molecule to the highest saddle", "eV": {"r²SCAN+rVV10": 0.76, "HSE06-D3(BJ)": 0.79, "optB88-vdW": 0.71, "rev-vdW-DF2": 0.67}, "agreement": "The slab's 4 methods with dispersion span 0.12 eV, or 16% of r²SCAN+rVV10's value."}, {"quantity": "energy of the highest saddle, from the reactants apart", "eV": {"r²SCAN+rVV10": -0.79, "HSE06-D3(BJ)": -0.83, "optB88-vdW": -0.82, "rev-vdW-DF2": -0.67}, "agreement": "The slab's 4 methods with dispersion agree on the sign, and span 0.16 eV, or 20% of r²SCAN+rVV10's value."}, {"quantity": "reaction energy with all the products on the surface, from the reactants apart", "eV": {"r²SCAN+rVV10": -1.67, "HSE06-D3(BJ)": -1.7, "optB88-vdW": -1.65, "rev-vdW-DF2": -1.45}, "agreement": "The slab's 4 methods with dispersion agree on the sign, and span 0.25 eV, or 15% of r²SCAN+rVV10's value."}], "states": [{"state": "the saddle", "is": "a saddle", "energy_eV": -0.79, "lengths_Å": {"Mo106–N72": 2.08, "F108–Si69": 2.26, "Mo106–F108": 2.05, "N72–Si69": 1.86}, "angles_deg": {"F108–Mo106–N72": 71, "Si69–N72–Mo106": 111, "Mo106–F108–Si69": 98, "N72–Si69–F108": 70}, "imaginary_wavenumber_per_cm": 137, "bonded_neighbours_Å": {"Si69": "N50 1.75, N70 1.76, N57 1.77, N72 1.86, F108 2.26, Si59 2.51", "N72": "H90 1.04, Si59 1.80, Si69 1.86, Mo106 2.08", "Mo106": "O107 1.68, F110 1.85, F111 1.86, F109 1.89, F108 2.05, N72 2.08", "F108": "Mo106 2.05, Si69 2.26"}, "bader_charges_e": {"Si69": 3.17, "N72": -1.84, "Mo106": 2.97, "F108": -0.74, "sum over the atoms from the gas": -0.39}, "gap_eV": {"r²SCAN+rVV10": 0.53, "HSE06-D3(BJ)": 1.36}, "dipole_e_Å": -0.24}, {"state": "the path's end", "is": "a minimum", "energy_eV": -1.67, "lengths_Å": {"Mo106–N72": 1.9, "F108–Si69": 1.63, "Mo106–F108": 2.67, "N72–Si69": 3.2}, "bonded_neighbours_Å": {"Si69": "F108 1.63, N50 1.71, N70 1.74, N57 1.77", "N72": "H90 1.04, Si59 1.76, Mo106 1.90", "Mo106": "O107 1.68, F111 1.86, F110 1.87, F109 1.89, N72 1.90", "F108": "Si69 1.63"}, "bader_charges_e": {"Si69": 3.23, "N72": -1.6, "Mo106": 2.88, "F108": -0.89, "sum over the atoms from the gas": -0.68}, "gap_eV": {"r²SCAN+rVV10": 0.79, "HSE06-D3(BJ)": 1.69}, "dipole_e_Å": -0.31}]}, {"sort": "a reaction in which the face's Si–N bond parts", "equation": "MoOF₄ → MoOF₃* + F*", "reacting_bonds": {"where_the_path's_search_began": "as in a pose that reacted while it was relaxed", "bonds_to_form": ["F108–Si59"], "bonds_to_break": ["Si59–N72"], "pairs_that_the_search_drew_together": ["Mo106–N72"]}, "outcome": "One saddle was found on the path.", "doubts": ["Some of these results are doubtful; see the notes after them."], "values": [{"quantity": "barrier, from the bound molecule to the highest saddle", "eV": {"r²SCAN+rVV10": 1.08, "HSE06-D3(BJ)": 1.2, "optB88-vdW": 1.1, "rev-vdW-DF2": 1.07}, "agreement": "The slab's 4 methods with dispersion span 0.13 eV, or 12% of r²SCAN+rVV10's value."}, {"quantity": "energy of the highest saddle, from the reactants apart", "eV": {"r²SCAN+rVV10": -0.46, "HSE06-D3(BJ)": -0.41, "optB88-vdW": -0.43, "rev-vdW-DF2": -0.27}, "agreement": "The slab's 4 methods with dispersion agree on the sign, and span 0.19 eV, or 41% of r²SCAN+rVV10's value."}, {"quantity": "reaction energy with all the products on the surface, from the reactants apart", "eV": {"r²SCAN+rVV10": -2.1, "HSE06-D3(BJ)": -2.13, "optB88-vdW": -2.04, "rev-vdW-DF2": -1.85}, "agreement": "The slab's 4 methods with dispersion agree on the sign, and span 0.28 eV, or 13% of r²SCAN+rVV10's value."}], "notes": ["Where two minima follow each other on the path, the saddle between them wasn't located. They can differ in conformation or in bonding."], "states": [{"state": "the saddle", "is": "a saddle", "energy_eV": -0.46, "lengths_Å": {"F108–Si59": 1.83, "Si59–N72": 2.27, "Mo106–N72": 2.06}, "angles_deg": {"N72–Si59–F108": 69}, "imaginary_wavenumber_per_cm": 175, "bonded_neighbours_Å": {"Si59": "N49 1.71, N55 1.71, N50 1.74, N72 2.27, F108 1.83", "N72": "H90 1.02, Si69 1.74, Si59 2.27, Mo106 2.06", "Mo106": "O107 1.68, F110 1.83, F111 1.86, F109 1.88, F108 2.19, N72 2.06", "F108": "Si59 1.83, Mo106 2.19"}, "bader_charges_e": {"Si59": 3.19, "N72": -1.71, "Mo106": 2.91, "F108": -0.84, "sum over the atoms from the gas": -0.5}, "gap_eV": {"r²SCAN+rVV10": 0.18, "HSE06-D3(BJ)": 0.89}, "dipole_e_Å": -0.08}, {"state": "the path's end", "is": "a minimum", "energy_eV": -2.1, "lengths_Å": {"F108–Si59": 1.61, "Si59–N72": 3.4, "Mo106–N72": 1.9}, "bonded_neighbours_Å": {"Si59": "F108 1.61, N55 1.69, N50 1.71, N49 1.71", "N72": "H90 1.02, Si69 1.76, Mo106 1.90", "Mo106": "O107 1.66, F109 1.88, F110 1.90, F111 1.92, N72 1.90", "F108": "Si59 1.61"}, "bader_charges_e": {"Si59": 3.25, "N72": -1.5, "Mo106": 2.83, "F108": -0.89, "sum over the atoms from the gas": -0.77}, "gap_eV": {"r²SCAN+rVV10": 1.67, "HSE06-D3(BJ)": 2.6}, "dipole_e_Å": -0.42, "other_bonds_since_the_reactants": "Mo106–F108 parted"}], "notes_on_the_results": {"doubts": ["By the path's end, Mo106–F108 parted too. The energies include that."]}}, {"sort": "addition of the face's N–H to its oxo ligand", "equation": "N–H* + MoOF₄ → N–MoF₄(OH)*", "reacting_bonds": {"where_the_path's_search_began": "at an NH₂ bonded to one Si, with the proton of a neighbour, an NH₂ bonded to one Si", "bonds_to_form": ["H104–O107", "Mo106–N97"], "bonds_to_break": ["N103–H104"], "pairs_that_the_search_drew_together": ["H99–N103"], "bonds_free_to_break_or_stay": ["N97–H99"]}, "outcome": "One saddle was found on the path.", "doubts": ["Some of these results are doubtful; see the notes after them."], "values": [{"quantity": "barrier, from the bound molecule to the highest saddle", "eV": {"r²SCAN+rVV10": 1.32, "HSE06-D3(BJ)": 1.43, "optB88-vdW": 1.24, "rev-vdW-DF2": 1.24}, "agreement": "The slab's 4 methods with dispersion span 0.19 eV, or 14% of r²SCAN+rVV10's value."}, {"quantity": "energy of the highest saddle, from the reactants apart", "eV": {"r²SCAN+rVV10": -0.23, "HSE06-D3(BJ)": -0.19, "optB88-vdW": -0.29, "rev-vdW-DF2": -0.1}, "agreement": "The slab's 4 methods with dispersion agree on the sign, and span 0.19 eV, or 83% of r²SCAN+rVV10's value."}, {"quantity": "reaction energy with all the products on the surface, from the reactants apart", "eV": {"r²SCAN+rVV10": -0.33, "HSE06-D3(BJ)": -0.3, "optB88-vdW": -0.38, "rev-vdW-DF2": -0.2}, "agreement": "The slab's 4 methods with dispersion agree on the sign, and span 0.18 eV, or 55% of r²SCAN+rVV10's value."}], "states": [{"state": "the saddle", "is": "a saddle", "energy_eV": -0.23, "lengths_Å": {"H104–O107": 0.97, "Mo106–N97": 1.89, "N103–H104": 3.6, "H99–N103": 1.01, "N97–H99": 4.31}, "angles_deg": {"N103–H104–O107": 49, "H99–N97–Mo106": 93}, "imaginary_wavenumber_per_cm": 50, "bonded_neighbours_Å": {"N97": "H98 1.03, Si63 1.81, Mo106 1.89", "H99": "N103 1.01", "N103": "H105 1.01, H99 1.01, Si71 1.71", "H104": "O107 0.97", "Mo106": "F109 1.86, F108 1.87, F111 1.89, F110 1.91, O107 1.87, N97 1.89", "O107": "H104 0.97, Mo106 1.87"}, "bader_charges_e": {"N97": -1.46, "H99": 0.39, "N103": -1.56, "H104": 0.63, "Mo106": 3.02, "O107": -1.08, "sum over the atoms from the gas": -0.56}, "gap_eV": {"r²SCAN+rVV10": 0.27, "HSE06-D3(BJ)": 1.08}, "dipole_e_Å": -0.18}, {"state": "the path's end", "is": "a minimum", "energy_eV": -0.33, "lengths_Å": {"H104–O107": 0.97, "Mo106–N97": 1.91, "N103–H104": 3.72, "H99–N103": 1.01, "N97–H99": 4.18}, "bonded_neighbours_Å": {"N97": "H98 1.02, Si63 1.82, Mo106 1.91", "H99": "N103 1.01", "N103": "H99 1.01, H105 1.01, Si71 1.72", "H104": "O107 0.97", "Mo106": "F109 1.85, F111 1.86, F108 1.87, F110 1.91, O107 1.90, N97 1.91", "O107": "H104 0.97, Mo106 1.90"}, "bader_charges_e": {"N97": -1.44, "H99": 0.38, "N103": -1.57, "H104": 0.6, "Mo106": 2.99, "O107": -1.07, "sum over the atoms from the gas": -0.55}, "gap_eV": {"r²SCAN+rVV10": 0.11, "HSE06-D3(BJ)": 0.96}, "dipole_e_Å": -0.04}], "notes_on_the_results": {"doubts": ["At the saddle none of the step's own bonds is clearly forming or breaking: each is either well beyond a bond's length or little changed by the unstable mode, in which H98 moves most. So it's either a very loose saddle or that of another motion on the way, such as a group's turning. Values that rest on it are this path's, and a better path may lie lower."]}}], "rates": {"about": "Rates are by transition-state theory, from each named method's energies on r²SCAN+rVV10's structures, with a value for each temperature. The spread is the range of the methods' logarithms. rev-vdW-DF2 and optB88-vdW are close kin, so their agreement shows little. Gases are ideal, with their translation, rigid rotation, symmetry number and spin. Calculated vibrations are r²SCAN+rVV10's harmonic ones, of the whole molecule and of the surface's light atoms that it engages. A small imaginary one counts as real, and any under 50 cm⁻¹ is raised to that. Estimated vibrations come from a rule of ours, which turns a gas's rigid motions into soft vibrations and is fitted to calculated ones, so their prefactors are only typical ones. On 919 calculated states, most of them outside that fit, it misses the free energy's thermal part by 12% on average (about 13-fold in a rate at 280 °C), and by far more with bulky ligands, so it's shifted to match a like calculated state where there is one. Every site is taken to cover 0.2 nm², to match the calculated one, to ignore its neighbours and to trap each molecule that strikes it while it's empty. Desorption follows from that by detailed balance. “At once” marks a constant over kT/h, about 10¹³ s⁻¹, where this theory fails and no spread is given. A reaction's rate is how fast an unreacted site is converted for good, if that were its only reaction. A product can fall back until its by-product leaves, or until a further step uses it up, which is assumed to take a second. Only the time that a site spends unreacted is counted, so a rate can exceed that step's. The rate includes the wait for a molecule, so it can't exceed the collisions, and methods that all reach that limit may still differ on the barrier. Tunnelling, other conformers and a weakly bound molecule's free gliding are left out, so the spread isn't the whole error. These are single steps on an ideal face, and not rates of growth.", "celsius": [150, 250, 350, 450], "gas_pressure_Pa": 10, "log10_collisions_with_a_site_per_second": [4.3, 4.2, 4.2, 4.2], "the_whole_molecule": {"vibrations": "calculated", "entropy_of_adsorption_J_per_mol_K_at_250_C_and_1_bar": -174, "desorption": {"log10_prefactor_per_second_at_250_C": 17.1, "arrhenius_activation_energy_eV_at_250_C": {"r²SCAN+rVV10": 1.42, "rev-vdW-DF2": 1.22, "optB88-vdW": 1.41, "HSE06-D3(BJ)": 1.49}, "log10_rate_constant_per_second": {"r²SCAN+rVV10": [0.1, 3.4, 5.6, 7.1], "rev-vdW-DF2": [2.5, 5.3, 7.2, 8.5], "optB88-vdW": [0.3, 3.5, 5.7, 7.2], "HSE06-D3(BJ)": [-0.7, 2.7, 5.0, 6.6], "spread": [3.2, 2.6, 2.2, 1.9]}}, "log10_share_of_sites_taken_if_it_did_not_react": {"r²SCAN+rVV10": [0.0, -0.1, -1.4, -3.0], "rev-vdW-DF2": [0.0, -1.1, -3.0, -4.4], "optB88-vdW": [0.0, -0.1, -1.5, -3.1], "HSE06-D3(BJ)": [0.0, 0.0, -0.9, -2.5], "spread": [0.0, 1.1, 2.1, 1.9]}}, "reactions": [{"equation": "N–H* + MoOF₄ → N–MoOF₃* + HF", "vibrations": "calculated and estimated", "over_its_transition_state_from_the_bound_molecule": {"log10_prefactor_per_second_at_250_C": 14.1, "arrhenius_activation_energy_eV_at_250_C": {"r²SCAN+rVV10": 0.82, "rev-vdW-DF2": 0.7, "optB88-vdW": 0.74, "HSE06-D3(BJ)": 0.71}, "log10_rate_constant_per_second": {"r²SCAN+rVV10": [4.3, 6.2, 7.5, 8.4], "rev-vdW-DF2": [5.8, 7.4, 8.5, 9.3], "optB88-vdW": [5.3, 7.0, 8.2, 9.0], "HSE06-D3(BJ)": [5.7, 7.3, 8.4, 9.2], "spread": [1.5, 1.2, 1.0, 0.9]}}, "log10_reverse_rate_constant_per_second": {"r²SCAN+rVV10": [9.7, 10.3, 10.8, 11.1], "rev-vdW-DF2": [9.6, 10.2, 10.7, 11.1], "optB88-vdW": [9.6, 10.3, 10.7, 11.1], "HSE06-D3(BJ)": [8.7, 9.5, 10.1, 10.6], "spread": [1.0, 0.8, 0.7, 0.5]}, "desorption_of_its_by_product": {"log10_prefactor_per_second_at_250_C": 14.3, "arrhenius_activation_energy_eV_at_250_C": {"r²SCAN+rVV10": 0.47, "rev-vdW-DF2": 0.43, "optB88-vdW": 0.47, "HSE06-D3(BJ)": 0.44}, "log10_rate_constant_per_second": {"r²SCAN+rVV10": [8.8, 9.8, 10.5, 11.0], "rev-vdW-DF2": [9.2, 10.2, 10.8, 11.3], "optB88-vdW": [8.7, 9.8, 10.5, 11.0], "HSE06-D3(BJ)": [9.1, 10.1, 10.8, 11.3], "spread": [0.5, 0.4, 0.3, 0.3]}}, "log10_chance_that_a_colliding_molecule_reacts_before_it_leaves": {"r²SCAN+rVV10": [0.0, 0.0, 0.0, 0.0], "rev-vdW-DF2": [0.0, 0.0, 0.0, -0.1], "optB88-vdW": [0.0, 0.0, 0.0, 0.0], "HSE06-D3(BJ)": [0.0, 0.0, 0.0, 0.0], "spread": [0.0, 0.0, 0.0, 0.1]}, "log10_rate_per_site_per_second_if_it_were_the_only_reaction": {"r²SCAN+rVV10": [3.3, 4.2, 4.2, 4.1], "rev-vdW-DF2": [4.2, 4.2, 4.1, 4.0], "optB88-vdW": [4.0, 4.2, 4.2, 4.1], "HSE06-D3(BJ)": [4.2, 4.2, 4.2, 4.2], "spread": [0.9, 0.0, 0.1, 0.2]}}, {"equation": "MoOF₄ → MoOF₃* + F*, opening one of the face's Si–N bonds", "note": "By r²SCAN+rVV10 at 150 °C its product mostly falls back, so its rate rests on the assumed further step, and would be higher if that is quicker.", "vibrations": "calculated", "over_its_transition_state_from_the_bound_molecule": {"log10_prefactor_per_second_at_250_C": 12.6, "log10_rate_constant_per_second": {"r²SCAN+rVV10": [3.8, 5.5, 6.7, 7.5], "rev-vdW-DF2": [4.9, 6.4, 7.4, 8.1], "optB88-vdW": [4.5, 6.0, 7.1, 7.8], "HSE06-D3(BJ)": [3.5, 5.2, 6.4, 7.3], "spread": [1.4, 1.2, 1.0, 0.8]}}, "log10_rate_per_site_per_second_if_it_were_the_only_reaction": {"r²SCAN+rVV10": [2.0, 1.6, 0.0, -1.8], "rev-vdW-DF2": [1.7, 0.3, -1.8, -3.3], "optB88-vdW": [1.9, 1.4, -0.2, -1.9], "HSE06-D3(BJ)": [1.5, 1.2, 0.2, -1.6], "spread": [0.5, 1.3, 2.0, 1.7]}}, {"equation": "MoOF₄ → MoOF₃* + F*", "note": "By r²SCAN+rVV10 at 450 °C its product mostly falls back, so its rate rests on the assumed further step, and would be higher if that is quicker.", "vibrations": "calculated and estimated", "over_its_transition_state_from_the_bound_molecule": {"log10_prefactor_per_second_at_250_C": 12.6, "log10_rate_constant_per_second": {"r²SCAN+rVV10": [0.0, 2.4, 4.1, 5.2], "rev-vdW-DF2": [0.2, 2.5, 4.2, 5.3], "optB88-vdW": [-0.2, 2.2, 3.9, 5.1], "HSE06-D3(BJ)": [-1.5, 1.2, 3.1, 4.4], "spread": [1.7, 1.3, 1.1, 0.9]}}, "log10_rate_per_site_per_second_if_it_were_the_only_reaction": {"r²SCAN+rVV10": [0.0, 2.4, 2.6, 1.1], "rev-vdW-DF2": [0.2, 1.4, 1.0, -0.6], "optB88-vdW": [-0.2, 2.2, 2.3, 0.8], "HSE06-D3(BJ)": [-1.5, 1.2, 2.2, 1.3], "spread": [1.7, 1.2, 1.6, 1.9]}}, {"equation": "N–H* + MoOF₄ → N–MoF₄(OH)*", "note": "By r²SCAN+rVV10 at 150 °C its product mostly falls back, so its rate rests on the assumed further step, and would be higher if that is quicker.", "vibrations": "calculated and estimated", "over_its_transition_state_from_the_bound_molecule": {"log10_prefactor_per_second_at_250_C": 12.6, "log10_rate_constant_per_second": {"r²SCAN+rVV10": [-2.8, 0.1, 2.1, 3.6], "rev-vdW-DF2": [-1.9, 0.9, 2.8, 4.1], "optB88-vdW": [-2.0, 0.8, 2.7, 4.1], "HSE06-D3(BJ)": [-4.1, -0.9, 1.3, 2.8], "spread": [2.2, 1.8, 1.5, 1.3]}}, "log10_rate_per_site_per_second_if_it_were_the_only_reaction": {"r²SCAN+rVV10": [-14.0, -11.4, -10.9, -11.1], "rev-vdW-DF2": [-13.1, -11.7, -11.9, -12.0], "optB88-vdW": [-13.2, -10.7, -10.4, -10.7], "HSE06-D3(BJ)": [-15.2, -12.3, -11.2, -11.3], "spread": [2.1, 1.6, 1.5, 1.3]}}]}, "notes_on_the_results": {"doubts": ["In r²SCAN+rVV10 the bound molecule closes the slab's gap, so part of an electron has probably moved between them, and the binding may depend more than usual on the cell and the functional."]}, "run_times": ["placing of the adsorbate's starts, by geometry alone: 2 s on 4 vCPUs (AMD EPYC).", "relaxations with a learned potential, and not DFT, 2 runs (111 atoms): 1 to 33 s each on one shared H100.", "anneals by molecular dynamics, and relaxations with a learned potential, and not DFT, 5 runs (109 to 111 atoms): 21 to 49 s each on one shared H100.", "search for poses with the learned potential PET-MAD-S 1.6.0 and D3 (111 atoms): 1,821 s on 16 vCPUs (AMD EPYC).", "r²SCAN+rVV10 relaxation, with the learned potential PET-MAD choosing the steps, 16 runs (105 to 111 atoms): 33 to 142 s each on 16 vCPUs (AMD EPYC, Intel Xeon).", "r²SCAN+rVV10 single point, with a search for lower electronic states, 27 runs (105 to 111 atoms): 32 to 292 s each on 16 vCPUs (AMD EPYC, Intel Xeon).", "r²SCAN+rVV10 relaxation of a molecule in the DFT code, with the learned potential PET-MAD choosing the steps, 2 runs (2 to 6 atoms): 11 to 30 s each on 8 vCPUs (AMD EPYC).", "r²SCAN+rVV10 single point of a molecule in the DFT code, with a search for lower electronic states, 2 runs (2 to 6 atoms): 12 to 47 s each on 8 vCPUs (AMD EPYC).", "search for the step's paths with the learned potential PET-MAD and D3(BJ), 3 runs (111 atoms): 2,614 to 4,864 s each on 32 vCPUs (AMD EPYC, Intel Xeon).", "first guesses at the step's saddles with the learned potential PET-MAD and D3(BJ), 3 runs (111 atoms): 341 to 438 s each on 16 vCPUs (Intel Xeon).", "searches for saddles and their ends with a learned potential, and not DFT, 9 runs (111 atoms): 21 to 327 s each on one shared H100.", "turning groups about their bonds, with no energies, 3 runs: 3 s each on 4 vCPUs (Intel Xeon).", "checks of the proposed structures with the learned potential PET-MAD and D3(BJ), 3 runs (111 atoms): 242 to 363 s each on 8 vCPUs (AMD EPYC, Intel Xeon).", "r²SCAN+rVV10 search for saddles and their ends in the DFT code, with the learned potential PET-MAD choosing the steps, 4 runs (111 atoms): 775 to 915 s each on 32 vCPUs (AMD EPYC, Intel Xeon).", "rev-vdW-DF2 single point of a molecule in the DFT code, with a search for lower electronic states, 2 runs (2 to 6 atoms): 29 to 125 s each on 8 vCPUs (AMD EPYC, Intel Xeon).", "optB88-vdW single point of a molecule in the DFT code, with a search for lower electronic states, 2 runs (2 to 6 atoms): 25 to 122 s each on 8 vCPUs (AMD EPYC, Intel Xeon).", "HSE06-D3(BJ) single point of a molecule in the DFT code, with a search for lower electronic states, 2 runs (2 to 6 atoms): 33 to 132 s each on 8 vCPUs (AMD EPYC, Intel Xeon).", "rev-vdW-DF2 single point, with a search for lower electronic states, 3 runs (105 to 111 atoms): 26 to 101 s each on 16 vCPUs (AMD EPYC).", "optB88-vdW single point, with a search for lower electronic states, 3 runs (105 to 111 atoms): 24 to 127 s each on 16 vCPUs (AMD EPYC, Intel Xeon).", "HSE06-D3(BJ) single point, with a search for lower electronic states (105 atoms): 16 s on one H200.", "rev-vdW-DF2 single points on 3 structures in the DFT code, with a search for lower electronic states, 3 runs (111 atoms): 109 to 472 s each on 16 vCPUs (AMD EPYC, Intel Xeon).", "optB88-vdW single points on 3 structures in the DFT code, with a search for lower electronic states, 3 runs (111 atoms): 159 to 644 s each on 16 vCPUs (AMD EPYC, Intel Xeon).", "HSE06-D3(BJ) single points on 3 structures in the DFT code, with a search for lower electronic states, 2 runs (111 atoms): 39 to 49 s each on one H100.", "HSE06-D3(BJ) single point, with a search for lower electronic states (109 atoms): 16 s on one H100.", "ωB97M-V single point, with a search for lower electronic states (109 atoms): 26 s on one H100.", "rev-vdW-DF2 single points on 5 structures in the DFT code, with a search for lower electronic states (111 atoms): 674 s on 16 vCPUs (Intel Xeon).", "optB88-vdW single points on 5 structures in the DFT code, with a search for lower electronic states (111 atoms): 1,075 s on 16 vCPUs (Intel Xeon).", "HSE06-D3(BJ) single points on 5 structures in the DFT code, with a search for lower electronic states (111 atoms): 67 s on one H100.", "HSE06-D3(BJ) single points on 3 structures in the DFT code, with a search for lower electronic states (111 atoms): 1,320 s on 16 vCPUs (Intel Xeon).", "r²SCAN+rVV10 force constants by finite differences in the DFT code, 11 runs (105 to 111 atoms): 197 to 916 s each on 16 vCPUs (AMD EPYC, Intel Xeon).", "r²SCAN+rVV10 force constants by finite differences in the DFT code (6 atoms): 301 s on 8 vCPUs (Intel Xeon).", "HSE06-D3(BJ) single point, with a search for lower electronic states (111 atoms): 168 s on 16 vCPUs (AMD EPYC)."]}